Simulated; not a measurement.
{"formula": "Ca3Al2P4", "space_group": "C2/c", "property": "electronic permittivity and Born charges", "method": {"name": "HSE06 perturbation theory, with the ions held, on the structure from r²SCAN", "program": "dft", "known_error": "In our tests of HSE06 on 19 crystals without moments, the electronic permittivity was typically 2% from the measured one, and at worst 35% too low."}, "notes": ["The indices and the reflectance, at normal incidence, hold well below the gap and above the vibrations, and the polarisability is by Clausius and Mossotti's relation. A single permittivity is a mean over directions, and the single index and the reflectance follow from the mean electronic permittivity. The principal indices are listed lowest first, and the birefringence is their spread.", "Tensors have x along a and y in the plane of a and b, and a Born tensor is that of the atom at its site's listed position, with a row for each direction of the field. An element's sites are numbered in the structure's order.", "The structure's stability wasn't tested in HSE06.", "The remaining notes are on the crystal's structure and ground state.", "The gap in r²SCAN is typically 20 to 30% too narrow, by our tests."], "caution": "Some of these results are doubtful; see the notes after them.", "structure": {"cell": {"a": 12.635, "b": 9.821, "c": 6.46, "beta": 90.41}, "sites": [["Ca", "4e", 0, 0.0986, 0.25], ["Ca", "8f", 0.1206, 0.3709, 0.972], ["Al", "8f", 0.2036, 0.124, 0.5891], ["P", "8f", 0.1137, 0.3282, 0.4763], ["P", "8f", 0.1558, 0.0859, 0.936]], "relaxed_in": "r²SCAN", "starting_structure": "a calculated one from the Materials Project"}, "values": {"electronic_permittivity": 7.42, "refractive_index": 2.72, "principal_refractive_indices": [2.652, 2.74, 2.777], "birefringence": 0.125, "reflectance_below_the_gap": 0.214, "electronic_polarisability_Å3_per_formula_unit": 32.6, "electronic_permittivity_tensor": [[7.18, 0, -0.22], [0, 7.71, 0], [-0.22, 0, 7.36]], "born_charges_e": [{"site": "Ca1", "mean": 2.24, "tensor": [[2.82, 0, 0.07], [0, 1.76, 0], [-0.29, 0, 2.15]]}, {"site": "Ca2", "mean": 2.44, "tensor": [[2.4, 0.23, 0], [0.25, 2.74, 0.09], [0.06, 0.14, 2.18]]}, {"site": "Al", "mean": 2.26, "tensor": [[1.94, 0.11, -0.25], [0.39, 2.65, -0.36], [-0.22, 0.04, 2.2]]}, {"site": "P1", "mean": -2.96, "tensor": [[-3.25, 0.14, -0.06], [0.02, -3.18, 0.22], [-0.05, 0.15, -2.46]]}, {"site": "P2", "mean": -2.86, "tensor": [[-2.5, 0.07, 0.28], [-0.05, -3.09, 0.23], [0.35, 0.3, -3.0]]}]}, "ground_state": {"method": "r²SCAN", "program": "dft", "energy_above_hull_meV_per_atom": 0, "magnetic_order": "none"}, "notes_on_the_results": {"notes": ["The field's k-mesh was a little too coarse. So HSE06's response is corrected by two thirds of the change that r²SCAN shows from that mesh to a converged one, since HSE06's electronic permittivity changed by about that share in our tests. Uncorrected, the mean electronic permittivity is 7.38."]}, "run_times": {"this_property": ["HSE06 single point (18 atoms, 12 k-points): 53 s on 16 vCPUs (AMD EPYC).", "HSE06 DFPT permittivity and Born charges with their ground state (18 atoms, 12 k-points): 12 min on 16 vCPUs (AMD EPYC).", "HSE06 DFPT permittivity and Born charges with their ground state (18 atoms, 50 k-points): 34 min on 32 vCPUs (AMD EPYC).", "r²SCAN DFPT permittivity and Born charges with their ground state, 3 runs (18 atoms): from 32 s (12 k-points) to 2.2 min (48 k-points, 96-point k-mesh for the field's response in a reduced basis) on 16 vCPUs (AMD EPYC), summing to 4.6 min.", "Together these used 22 vCPU-hours."]}}